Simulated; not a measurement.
{"formula": "Ti2RhN", "space_group": "R-3m", "property": "optical response and colour of a metal", "method": {"name": "r²SCAN", "program": "dft", "known_error": "In our tests on 21 metals, its reflectance near 633 nm missed the measured one by 4 percentage points in the median, but by 19 to 28 in copper, TiN and AuAl₂, and in an earlier test by 38 in VN."}, "notes": ["The spectrum is that of independent particles, without local fields or spin–orbit coupling. The free electrons' damping isn't calculated, but taken as 0.1 eV. The transitions between bands are smeared by 0.1 eV, and their lifetimes, which would smooth peaks and dips, are left out.", "A reflectance is a flat surface's at normal incidence, and the colour is that of its mirror reflection in daylight. They and ε are means over polarisations. The film is free-standing and has that mean ε, and the sunlight is AM1.5G. The sphere is far smaller than the wavelength, and a value for a range is a mean over photon energy.", "The lowest plasmon is taken as the first energy at which ε₁ rises through zero with an ε₂ under 2, or under 5 if that zero is sharp. The strongest peak of energy loss can lie far higher. Over 8 eV ε₁ often grazes zero, so the plasmon can be many eV wide, and another zero could have counted. Its energy hasn't been tested against measurement."], "values": {"unscreened_plasma_energy_of_free_electrons_eV": 4.52, "least_unscreened_plasma_energy_over_polarisations_eV": 3.17, "polarisation_of_plasmon_and_onset": "across c", "lowest_plasmon_eV": 11.78, "interband_onset_eV": null, "reflectance_percent": {"450 nm": 53, "550 nm": 55, "633 nm": 57, "650 nm": 58}, "permittivity_at_633_nm": {"ε1": -2.1, "ε2": 21}, "interband_ε2": {"0.5 eV": 69, "0.75 eV": 70, "1 eV": 46, "1.25 eV": 34, "1.5 eV": 28, "2 eV": 21, "3 eV": 16, "5 eV": 9.6}, "plasmonic_quality_−ε1/ε2_at_633_nm": 0.1, "colour_CIELAB": {"L*": 79, "a*": 0, "b*": 3, "C*": 3}, "sunlight_absorbed_by_an_opaque_piece_percent": 38, "daylight_through_a_10_nm_film_percent": 22, "width_of_hyperbolic_range_eV": 0.0, "absorption_of_a_small_sphere_in_water_um2_per_um3": {"400 to 700 nm": 14, "700 to 1350 nm": 4.2}, "mean_interband_ε2_from_800_to_2500_nm": 51}, "structure": {"cell": {"a": 2.94, "c": 19.718}, "sites": [["Ti", "6c", 0, 0, 0.2274], ["Rh", "3a", 0, 0, 0], ["N", "3b", 0, 0, 0.5]], "relaxed_in": "r²SCAN", "starting_structure": "a calculated one from the Alexandria database"}, "ground_state": {"method": "r²SCAN", "program": "dft", "energy_above_hull_meV_per_atom": 104, "magnetic_order": "none"}, "notes_on_the_results": {"notes": ["The free electrons' plasma energy is 4.52 eV (5.1 across c and 3.2 along c). The plasmon is given for light polarised across c, where the crystal conducts best. That polarisation's ε₁ first rises through zero at 0.47 eV, but with an ε₂ of 98 that is too damped to count as a plasmon. The lowest zero that is sharp, or has little loss, is the plasmon at 11.78 eV.", "Up to 8 eV, the mean ε₂ of the transitions between bands has local peaks of 88 at 0.6 eV and 5.9 at 7.2 eV. For light polarised across c, the ε₂ of the transitions between bands is already over 1 at 0.3 eV, the lowest energy that is looked at, so no onset is given. A clear window, in which it stays under 1 just above the plasmon, is looked for only where the plasmon lies under 5 eV.", "At 633 nm, by axis, ε is −4.0 + 21i across c and 1.9 + 23i along c. Depending on the polarisation, it reflects 58% across c and 55% along c, a contrast of 4 points by the unrounded values.", "The absorption of a small sphere of it in water has no strong, clear peak between 0.5 and 5 eV, but rises to 56 μm² per μm³ by 5 eV. The sphere's plasmon needs ε₁ near −3.5 and a small ε₂.", "From 0.57 eV to 4.21 eV, ε₁ is negative for one polarisation and positive for another, and that is the widest of several such stretches. But to count as hyperbolic it has to be larger in size than ε₂ in both, and no such range is 0.05 eV wide. Within that stretch it comes nearest at 0.90 eV, where ε is −34 + 66i across c and 18 + 38i along c."]}, "run_times": {"this_property": ["r²SCAN single point with independent-particle optics (4 atoms, 1,350 k-points, 56 bands, k·p interpolation between the k-points): 33 s on 4 vCPUs (AMD EPYC)."]}}